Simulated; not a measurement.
{"material": "amorphous Zn₃₇Sn₃₆In₂₇ oxide", "family": "amorphous oxide semiconductors", "design": {"base": "In", "second": "Sn", "second_percent": 36, "third": "Zn", "third_percent": 37, "fourth": null, "fourth_percent": 0}, "nominal_atomic_percent": {"In": 10.82, "O": 59.92, "Sn": 14.43, "Zn": 14.83}, "method": "The learned potential PET-MAD-S 1.6 cooled 6 melts of about 99 atoms (starting temperature 3300 to 3700 K) at 72 to 82 K/ps, with its pressure corrected to DFT's, to 45% of their starting temperature, and then to 300 K in a few ps. r²SCAN+rVV10 then relaxed each glass's atoms and volume at 0 K. Springs kept the hot anions from pairing. So fast a quench leaves more disorder than a real glass has, and the composition may really crystallise or unmix. VASP then calculated the cells in r²SCAN+rVV10 at one k-point, without spin. A cell counts as relaxed if no force is over 0.15 eV/Å. A learned potential proposes how the ions follow a strain or a field, and directions in which it slides are pinned. That can leave one cell's modulus a fifth too high. The moduli are Voigt's averages, an upper bound. Neighbours are counted within 1.32 times the cation's usual distance to its three nearest anions, and their means are over the cations. The mean bond length averages each kind of bond's median. The formation energy is from the elements' crystals and molecules, whose runs had their own cutoff and k-meshes, with no correction. The electrons' responses are plain r²SCAN's. ε∞ is from our DFT code, by perturbation theory on a 3×3×3 mesh, with the cells as VASP had relaxed them. The ions' part of κ is VASP's, with Born charges from a finite field at one k-point. The spectrum is VASP's, of independent electrons on a 3×3×3 mesh, with the empty bands raised by HSE06's shift. Tauc's line is fitted where α is 30,000 to 200,000 per cm, and no gap is given where it ends well below the cells' lowest transitions. The index is at 633 nm, from our DFT code's ε∞, with that spectrum's dispersion.", "check_against_measurements": {"summary": "Against measurements on dense films and bulk glasses of oxides and oxynitrides, this method's mean error, and its root-mean-square error in a change, were: density 1% low and 5% (45 cases); Young's modulus 18% low and 21% (29 cases); index 1% high and 3% (34 cases); dielectric constant κ 3% low and 37% (76 cases); Tauc gap 13% low and 23% (31 cases, and 1 with no value). Over amorphous materials of all sorts, they were 1% high and 2% for 50 bond lengths, and 1% high and 13% for 53 coordination numbers. No formation energy or thermal conductivity was compared. Those cases had ε∞ from VASP's finite field at one k-point, so the index and κ with our DFT code's ε∞ haven't been compared with measurements.", "properties": {"density": {"bar": "met", "least_change_taken_as_resolved": "12%"}, "Young's modulus": {"bar": "missed, with an error in a change of 21% (23% among films), against a bar of 11% and 64% for predicting no change", "least_change_taken_as_resolved": "26%"}, "refractive index": {"bar": "missed, with an error in a change of 4.1% among films, against a bar of 3.5% and 19% for predicting no change", "least_change_taken_as_resolved": "7%"}, "dielectric constant κ": {"bar": "missed, with an error in a change of 37% (45% among films), against a bar of 15% and 90% for predicting no change", "least_change_taken_as_resolved": "57%"}, "mean bond length": {"bar": "missed, with an error in a change of 2.7% among films, against a bar of 2% and 22% for predicting no change", "least_change_taken_as_resolved": "4%"}, "mean coordination number": {"bar": "missed, with an error in a change of 13% (15% among films), against a bar of 10% and 69% for predicting no change", "least_change_taken_as_resolved": "17%"}}}, "density_g_per_cm3": {"mean": 6.485, "standard_error": 0.033, "cells": 6}, "youngs_modulus_gpa": {"mean": 117.195, "standard_error": 7.699, "cells": 6}, "refractive_index": {"mean": 2.16, "standard_error": 0.017, "cells": 4}, "static_dielectric_constant": {"mean": 15.29, "standard_error": 0.572, "cells": 4}, "mean_coordination": {"mean": 5.294, "standard_error": 0.037, "cells": 6}, "mean_bond_length_angstrom": {"mean": 2.076, "standard_error": 0.003, "cells": 6}, "formation_energy_ev_per_atom": {"mean": -1.723, "standard_error": 0.008, "cells": 6}, "reuss_lower_bound_on_youngs_modulus_gpa": 101.54, "neighbours": {"In": {"O": {"number": 5.781, "median_distance_angstrom": 2.171}}, "O": {"In": {"number": 1.039, "median_distance_angstrom": 2.171}, "Sn": {"number": 1.396, "median_distance_angstrom": 2.06}, "Zn": {"number": 1.104, "median_distance_angstrom": 2.006}}, "Sn": {"O": {"number": 5.779, "median_distance_angstrom": 2.06}}, "Zn": {"O": {"number": 4.466, "median_distance_angstrom": 2.006}}}, "notes_on_the_results": {"remarks": ["HSE06's highest filled and lowest empty levels at Γ, which may be a defect's, lie 2.21, 2.41, 2.25, 2.10 eV apart in the cells. It puts the six levels on each side of the gap 1.17 eV further apart, on average, than r²SCAN does.", "No Tauc gap is given, since the fitted line ends below the cells' lowest transitions.", "The cells' own indices are 2.138, 2.135, 2.159, 2.207, and those cells' mean density is 6.439 g/cm³."]}, "run_times": ["r²SCAN response to a field in our DFT code, 4 runs (97 to 100 atoms): 27 to 35 s each on one H100."]}